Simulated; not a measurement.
{"film": "amorphous In–W–Zn oxide (In:W:Zn = 3:1:2)", "atoms_in_a_cell": {"In": 30, "W": 10, "Zn": 20, "O": 95}, "method": "Plane-wave PAW calculations in our DFT code, on periodic amorphous cells of 52 to 72 metal atoms, which a learned potential quenched and r²SCAN relaxed. The other methods are single points there, and the nuclei are at rest. DD-PBE0 has 1/ε∞ of exact exchange, and HISS is a double range-separated hybrid. DD-RSH-CAM has Thomas and Fermi's range here, counting any filled outer d shells, which isn't fitted to ε(q) as the published method's is. In the gaps that share is 0.254 and that range 1.26 Å⁻¹, while for ε∞ DD-PBE0's share is 1.11 over r²SCAN's ε∞ of the cell. The structures are from the one k-point (¼, ¼, ¼), and the levels and masses from a 2×2×2 mesh that includes Γ. Permittivities are by perturbation theory, with the field on a shifted 2×2×2 mesh in r²SCAN, and at that one k-point in DD-PBE0, which lowered a hybrid's ε∞ by 1% in a cell of InGaZnO₄. The middle of the smooth cutoff is at 540 eV, or 510 in the hybrids and 570 in TASK, and the ageing's trials were at 330.", "film's_making": "The film is modelled by 6 cubic and periodic cells of 155 atoms, with no surface and no hydrogen of their own. They're fully oxidised (In at +3, W at +6, Zn at +2), so no cation dopes them, and they have no carriers. A learned potential cooled each from a melt, at 30 K/ps from 1,900 to 700 K, at no pressure. Its cations began mixed at random, and cells so small can't show whether they would separate. r²SCAN relaxed the cells to zero pressure, though a cube keeps a shear stress, mostly of 1 to 2 GPa, and aged them: it put a vacancy (neutral, and +2) or a proton at each O, or a hydride beside each metal atom, relaxed, undid that and relaxed again, and kept forms that were over 0.04 eV lower with no O–O or metal–metal bond. A wider search can still find lower ones. A sputtered or ALD film isn't made so, and its structure may differ.", "definitions": "The gap is from the highest filled level to the lowest empty one. The former is a localised tail state, so it isn't a Tauc gap. An edge's zero is the electrostatic potential within 0.5 Å of the O nuclei, less the free atom's, as a mean. It depends on the PAW datasets, so only changes between films in one method mean anything. Those aren't band offsets, since the zero moves with O's neighbours, as a core level does. The mass is the mean of three at the conduction band's minimum, with no carriers. The ions' part is harmonic and at fixed strain, and one soft mode can raise it greatly, so a film's is its cells' median. A metal atom is bonded to each O within 2.65 Å for In, 2.55 Å for W and 2.5 Å for Zn. The number of atoms that a state is spread over is the inverse of the sum of their shares' squares. Bragg strength is the mean of the three largest |⟨exp(ik·r)⟩|², and crystal-like atoms are counted by Steinhardt's q₆, each for the more ordered of the cations and the anions. A cell that passed 0.35 or 25% was dropped.", "known_errors": "The following tests are of the same methods in amorphous In–Ga–Zn oxides, and not in this film. In one cell of InGaZnO₄, Γ alone gave gaps within 0.05 eV (1.1%) of this mesh's in r²SCAN, TASK, HSE06, PBE0, DD-RSH-CAM and G₀W₀, and finer meshes raised r²SCAN's ε∞ by 0.4%. G₀W₀'s gap there, at Γ, was 21% wider from HSE06 than from r²SCAN. Before any ageing, eight cells of InGaZnO₄ that were three times as large had mean gaps at Γ 11 ± 4% narrower in r²SCAN and 7 ± 2% in HSE06 than eight of 168 atoms (with standard errors). So the gap isn't converged in size, probably since a larger cell holds a deeper tail state. In r²SCAN those cells were 1.3 ± 0.8% denser, and their mean bonds 0.1 to 0.2% longer. For ten cells drawn at random across the films, r²SCAN in VASP (at 600 eV, with its own PAW datasets) gave gaps at Γ 1.2 to 2.7% narrower than our DFT code's, and pressures of 0.8 to 1.1 GPa, which our DFT code's stiffnesses turn into 0.8 to 1.2% more volume. With harder datasets, at 750 eV and Γ alone, one of them had −0.6 GPa.", "lab_check": "Measured amorphous oxides with Sn, Si or Mg were compared with the nearest of our films, or with a mean of two. Films with W, Al, Hf or any other added cation weren't checked, nor were any masses, edges or permittivities. Four densities, of In–Si and In–Sn oxides, were 7.2% off in r²SCAN (root mean square), and their changes by 60% of the measured ones, which misses our bars of 5 and 50%. In–Si's three were 5 to 9% too high and In–Sn's 4% too low, but they were measured in different ways. With no bar set, ours were 16 and 21% denser than an ALD Sn–Zn oxide and SnO₂ from solution. The peaks of nine In–O, Sn–O and Zn–O bond lengths were 0.8% off (root mean square), within our bar of 2%. Against six measured gaps of oxides with Sn or Mg, HSE06's were 17 to 45% too narrow (31% on average), which misses our bar of 15%, r²SCAN's 63% and TASK's 36%, while DD-RSH-CAM's were on average 18% too wide. HISS's and DD-PBE0's were 12 and 15% off, either way (root mean squares). No method gave the changes from film to film better than guessing none, though the papers' ways of reading a gap differ by about as much as their films do. A measured gap is an extrapolated onset, which leaves out the tail states that set these.", "cell": 2, "structure_in_r²SCAN": {"cube's_side_Å": 12.6361, "positions_Å": ["In 7.956 12.503 9.905", "In 3.064 9.111 12.420", "In 0.965 3.363 1.609", "In 4.950 6.560 0.648", "In 6.639 0.776 3.298", "In 3.020 0.179 4.326", "In 1.864 10.021 3.139", "In 1.063 11.295 6.769", "In 4.705 6.033 4.626", "In 5.421 2.996 5.349", "In 7.623 0.578 6.465", "In 9.858 9.891 10.638", "In 6.901 9.284 11.750", "In 1.907 3.262 4.926", "In 8.722 2.375 11.732", "In 3.810 4.948 7.548", "In 10.950 11.194 3.820", "In 2.620 0.073 0.484", "In 10.023 2.372 2.664", "In 8.852 12.266 1.088", "In 11.520 4.792 4.237", "In 6.556 7.788 2.854", "In 0.870 9.784 9.510", "In 4.502 10.437 10.006", "In 5.103 10.533 1.967", "In 5.452 7.148 9.555", "In 9.243 9.001 1.361", "In 5.671 4.105 11.037", "In 3.439 8.312 7.253", "In 11.761 1.325 5.402", "W 11.671 6.695 10.164", "W 10.885 8.749 6.048", "W 5.442 10.492 5.343", "W 4.061 0.728 7.684", "W 0.179 3.826 7.863", "W 12.378 10.369 0.371", "W 8.125 5.846 12.344", "W 4.437 3.037 2.035", "W 11.931 3.060 10.625", "W 2.808 2.618 10.425", "Zn 11.640 5.521 1.081", "Zn 11.737 12.274 9.854", "Zn 10.265 11.653 7.211", "Zn 8.648 7.246 9.225", "Zn 0.547 0.298 2.739", "Zn 1.268 6.840 5.100", "Zn 8.780 3.665 5.217", "Zn 9.221 6.097 3.320", "Zn 6.989 9.959 8.207", "Zn 9.455 2.481 8.183", "Zn 7.015 4.258 2.438", "Zn 2.355 6.871 2.102", "Zn 1.643 5.664 12.108", "Zn 8.167 10.446 4.300", "Zn 11.739 0.855 0.268", "Zn 5.970 12.356 12.369", "Zn 12.033 8.054 2.771", "Zn 7.357 7.646 6.250", "Zn 6.965 4.868 7.779", "Zn 9.940 5.617 7.055", "O 11.417 9.198 4.274", "O 4.846 11.654 6.596", "O 4.632 1.557 3.870", "O 2.596 9.930 10.596", "O 2.352 12.108 2.460", "O 10.320 3.630 11.070", "O 6.381 9.739 3.682", "O 0.246 3.499 12.070", "O 11.353 0.539 3.388", "O 4.280 9.140 5.500", "O 5.981 8.754 1.042", "O 0.482 2.539 6.601", "O 8.671 10.314 12.398", "O 11.255 8.900 1.089", "O 11.889 12.013 5.989", "O 7.350 2.239 5.108", "O 12.192 7.513 5.999", "O 6.531 12.027 1.619", "O 8.437 5.826 10.590", "O 11.663 3.720 2.282", "O 0.959 11.617 12.541", "O 9.375 7.851 6.450", "O 5.463 4.713 9.069", "O 0.890 4.995 4.558", "O 9.649 0.911 6.905", "O 3.507 3.271 6.144", "O 1.867 9.553 7.640", "O 5.239 4.232 3.551", "O 6.364 11.174 10.742", "O 7.405 11.847 8.040", "O 5.151 9.167 8.446", "O 1.210 1.413 4.307", "O 0.978 9.036 0.271", "O 3.675 6.768 8.600", "O 11.771 1.235 10.925", "O 6.904 5.916 1.379", "O 8.753 4.127 3.101", "O 11.921 10.275 11.022", "O 5.959 6.144 11.475", "O 4.236 11.416 12.615", "O 4.144 12.304 9.081", "O 3.090 6.583 5.870", "O 0.330 7.706 9.533", "O 6.587 6.878 4.698", "O 1.737 4.686 7.802", "O 3.338 9.428 1.830", "O 9.230 10.724 2.631", "O 3.869 1.660 1.071", "O 0.512 11.703 8.758", "O 4.560 11.373 3.910", "O 0.760 1.375 1.128", "O 5.603 1.478 7.094", "O 9.647 5.433 0.475", "O 5.579 4.893 6.330", "O 4.339 6.837 2.695", "O 10.623 2.896 4.756", "O 4.519 4.311 0.758", "O 9.921 11.628 9.428", "O 8.064 9.068 9.737", "O 12.279 4.849 9.645", "O 11.377 9.713 7.472", "O 6.231 2.494 1.976", "O 10.922 11.677 0.437", "O 1.070 2.780 9.520", "O 10.522 7.895 10.863", "O 4.996 8.641 11.136", "O 7.085 6.884 8.077", "O 10.404 6.498 8.743", "O 7.411 3.936 12.204", "O 12.636 10.776 2.314", "O 2.227 1.292 11.396", "O 6.892 9.605 6.222", "O 4.592 2.383 10.892", "O 9.733 5.492 5.133", "O 2.694 4.286 11.091", "O 11.373 2.715 8.681", "O 8.645 4.060 7.288", "O 8.624 0.851 2.797", "O 11.771 4.862 6.900", "O 1.292 7.940 3.371", "O 9.989 1.672 0.616", "O 3.393 2.181 8.620", "O 8.624 7.848 2.912", "O 11.171 6.359 2.788", "O 7.766 0.489 11.992", "O 9.700 10.486 5.559", "O 1.160 5.415 1.354", "O 8.387 1.898 9.701", "O 2.993 7.007 0.097", "O 2.759 3.390 2.859", "O 8.192 7.683 12.501", "O 12.287 6.179 11.838", "O 2.668 0.386 6.596", "O 6.985 11.988 4.903", "O 1.875 11.054 4.902"], "greatest_shear_stress_from_being_held_cubic_GPa": 1.0}, "network_in_r²SCAN": {"percent_of_atoms_by_their_number_of_bonds": {"In": {"5": 50, "6": 47, "7": 3}, "W": {"5": 40, "6": 60}, "Zn": {"4": 70, "5": 30}, "O": {"2": 21, "3": 34, "4": 45}}, "bonds'_quartiles_Å": {"In–O": [2.096, 2.148, 2.229], "W–O": [1.801, 1.866, 2.041], "Zn–O": [1.972, 2.005, 2.049]}, "percent_of_linked_polyhedra_that_share": {"a corner": 78, "an edge": 21, "a face": 1}, "radius_of_a_cell's_widest_void_to_the_nuclei_Å": 2.4, "Bragg_strength": 0.18, "percent_of_crystal-like_atoms": 4, "mean_Bader_charges_e": {"In": 1.95, "W": 3.08, "Zn": 1.34, "O": -1.22}}, "edge_states_in_HSE06": {"highest_filled": {"atoms_that_it_is_spread_over": 7, "percent_on": {"In": 2, "W": 1, "Zn": 14, "O": 84}}, "lowest_empty": {"atoms_that_it_is_spread_over": 123, "percent_on": {"In": 31, "W": 3, "Zn": 12, "O": 53}}}, "warnings_on_these_values": ["permittivities: soft_polar_mode", "DD-PBE0's ε∞: coarse_field_mesh"], "values": {"gap, in eV": {"r²SCAN": 1.74, "TASK": 2.57, "HSE06": 2.82, "HISS": 3.67, "DD-PBE0": 3.57, "DD-RSH-CAM": 4.37}, "valence edge against a reference at the O atoms, in eV": {"r²SCAN": -9.92, "TASK": -10.35, "HSE06": -10.7, "HISS": -11.67, "DD-PBE0": -11.14, "DD-RSH-CAM": -11.92}, "conduction edge against a reference at the O atoms, in eV": {"r²SCAN": -8.18, "TASK": -7.78, "HSE06": -7.88, "HISS": -8.0, "DD-PBE0": -7.57, "DD-RSH-CAM": -7.56}, "electron's effective mass, in m₀": {"r²SCAN": 0.353, "TASK": 0.601, "HSE06": 0.367}, "optical permittivity ε∞": {"r²SCAN": 4.36, "DD-PBE0": 3.93}, "ions' part of the static permittivity": {"r²SCAN": 15.1}, "density, in g/cm³": {"r²SCAN": 6.68}, "mean In–O bond, in Å": {"r²SCAN": 2.18}, "mean W–O bond, in Å": {"r²SCAN": 1.924}, "mean Zn–O bond, in Å": {"r²SCAN": 2.029}, "mean number of bonds of In": {"r²SCAN": 5.53}, "mean number of bonds of W": {"r²SCAN": 5.6}, "mean number of bonds of Zn": {"r²SCAN": 4.3}, "mean number of bonds of O": {"r²SCAN": 3.24}}, "ageing_in_r²SCAN": {"trials": 345, "distinct_lower_forms_found,_summed_over_their_rounds": 0, "lower_forms_taken": 0, "each_cell's_fall_in_energy_eV": [0.0], "like_trials_afterwards_at_random_sites": 24, "falls_of_over_0.04_eV_in_those": []}, "note_on_the_runs": "A run of the ageing, or of its test, holds up to about 50 relaxations, of which only the longest gives the steps and atoms below. A figure in a warning there is one run's.", "run_times": ["anneals by molecular dynamics, and relaxations with a learned potential, and not DFT, 3 runs (155 atoms): 116 to 823 s each on one shared H100.", "r²SCAN relaxation of the atoms and the volume, in our DFT code (155 atoms): 117 s on 16 vCPUs (Intel Xeon).", "rough r²SCAN relaxations that age the cell, in our DFT code, 115 runs (154 to 156 atoms): 237 to 1,568 s each on 8 vCPUs (AMD EPYC, Intel Xeon).", "permittivities by perturbation theory, in r²SCAN and then DD-PBE0, in our DFT code (155 atoms): 99 s on one H100.", "single points in r²SCAN, TASK, HSE06, HISS, DD-PBE0, DD-RSH-CAM, with the search for lower states, in our DFT code (155 atoms): 186 s on one H100.", "effective masses by perturbation theory, in r²SCAN, TASK and HSE06, in our DFT code (155 atoms): 26 s on one H100.", "r²SCAN relaxations that test the cell's ageing, in our DFT code (156 atoms): 6,883 s on 16 vCPUs (Intel Xeon)."]}